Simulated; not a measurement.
{"series": "4 layers of MoSe₂, stacked as AbA BcB AbA BcB", "what_changes": "the density of added electrons", "about": "These values are gathered from the members' own records, and the series may have further members that aren't given here. A pair of members is compared in the methods that have both. The methods disagree on it if two put it in opposite orders, each by more than any stated margin, and it's otherwise too close to tell if one is within that margin. Signs are counted likewise. A percentage is null where the mean size is within the margin. Agreement between methods doesn't show that they're right.", "quantities": [{"quantity": "the potential's step in the stack, in mV", "methods_and_checks": ["Plane-wave PAW DFT in VASP, for free-standing layers with static nuclei, each in its method's own structure. Each layer's type of structure is assumed, and it may never have been made in that form. A stacking's letters are its planes' sites from the bottom, with capitals for the anions and a space between layers. A step is the electrostatic potential in the vacuum above less that below. With carriers, r²SCAN+rVV10's steps are 38% off those measured in bilayers over one gate, and mostly too high. The atoms are held."], "members": [{"member": "−3×10¹³ electrons/cm²", "r²SCAN+rVV10": -43.4, "rev-vdW-DF2": -51.5, "rev-vdW-DF2 with spin–orbit coupling": -44.2, "LDA": -72.1}, {"member": "−1×10¹³ electrons/cm²", "r²SCAN+rVV10": -53.3, "rev-vdW-DF2": -60.9, "rev-vdW-DF2 with spin–orbit coupling": -60.4, "LDA": -77.7}, {"member": "−0.3×10¹³ electrons/cm²", "r²SCAN+rVV10": -51.2, "rev-vdW-DF2": -58.1, "rev-vdW-DF2 with spin–orbit coupling": -58.1, "LDA": -73.7}, {"member": "0×10¹³ electrons/cm²", "r²SCAN+rVV10": -48.4, "rev-vdW-DF2": -55.0, "rev-vdW-DF2 with spin–orbit coupling": -55.1, "LDA": -70.2}, {"member": "+0.3×10¹³ electrons/cm²", "r²SCAN+rVV10": -48.4, "rev-vdW-DF2": -55.6, "rev-vdW-DF2 with spin–orbit coupling": -55.7, "LDA": -70.8}, {"member": "+1×10¹³ electrons/cm²", "r²SCAN+rVV10": -41.9, "rev-vdW-DF2": -53.3, "rev-vdW-DF2 with spin–orbit coupling": -53.5, "LDA": -69.3}, {"member": "+3×10¹³ electrons/cm²", "r²SCAN+rVV10": -20.8, "rev-vdW-DF2": -37.1, "rev-vdW-DF2 with spin–orbit coupling": -37.2, "LDA": -54.7}], "agreement": {"margin": 0.5, "all methods": {"on_each_member's_sign": {"agree": 7, "disagree": 0}, "on_each_pair's_order": {"agree": 17, "disagree": 3, "too_close_to_tell": 1}}, "rev-vdW-DF2 against r²SCAN+rVV10": {"on_each_member's_sign": {"agree": 7, "disagree": 0}, "on_each_pair's_order": {"agree": 19, "disagree": 1, "too_close_to_tell": 1}, "mean_difference": -9.16, "mean_absolute_difference_as_percent_of_the_mean_size": 20.9, "mean_absolute_difference_in_changes_between_members_as_percent_of_their_mean_size": 32.2}, "rev-vdW-DF2 with spin–orbit coupling against r²SCAN+rVV10": {"on_each_member's_sign": {"agree": 7, "disagree": 0}, "on_each_pair's_order": {"agree": 19, "disagree": 1, "too_close_to_tell": 1}, "mean_difference": -8.11, "mean_absolute_difference_as_percent_of_the_mean_size": 18.5, "mean_absolute_difference_in_changes_between_members_as_percent_of_their_mean_size": 47.1}, "LDA against r²SCAN+rVV10": {"on_each_member's_sign": {"agree": 7, "disagree": 0}, "on_each_pair's_order": {"agree": 18, "disagree": 2, "too_close_to_tell": 1}, "mean_difference": -25.9, "mean_absolute_difference_as_percent_of_the_mean_size": 58.9, "mean_absolute_difference_in_changes_between_members_as_percent_of_their_mean_size": 44.4}}}]}